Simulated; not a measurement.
{"formula": "Sr4TiMo3O12", "space_group": "P2/m", "property": "orbital make-up of the electronic states", "method": {"name": "r²SCAN+U (U = 1.4 eV on Ti and 2.7 eV on Mo), with Löwdin's projections of the states", "program": "our DFT code", "known_error": "In our tests on eleven compounds of Cr to Ni, VASP's U, which acts on other orbitals than our DFT code's, gave the d states 1 to 9 points more of the valence edge, in one made the lowest empty state another band's, and moved the d states' centre up by up to 0.4 eV and the anion's p down by up to 0.6 in the five where those were compared, while another choice of orbitals often changes a share by 10 to 60% of itself."}, "notes": ["Our DFT code projects the states on free atoms' orbitals, made orthogonal by Löwdin's method, and our own script averages over energy, so counts and shares are approximate.", "A shell's centre is the mean energy of the middle 80% of its filled states, over all its element's atoms, and its marks are the means around their 10% and 90% points. Its count includes its share of the bonds, so a formally empty shell has one too.", "What a shell has below the lowest energy that is counted, as in the 2s bands of N, O and F, is left out, so its count can be short.", "Energies are from the valence-band top, and states are counted down to −12 eV. A shell may have gaps between its marks, so its centre is a mean and needn't be a level. Weight in a distant band can pull a mark far out, and the centre too.", "The U lowers the filled states of the shell that it acts on and raises the empty ones, so these figures depend on its size.", "The shares of the highest filled and the lowest empty state are means over any states that are degenerate with them. Those within 0.3 eV can differ, since a flatter band nearby can outweigh that state.", "The rest of the states lies in shells that aren't named, such as most elements' outer s, or in no orbital, as between the atoms. Most metals' empty p shells aren't projected on, so their neighbours' counts and shares take in part of that weight.", "The empty d shell of Sr is projected on for the shares, and not for the counts.", "The d shell of Sr is wide enough to take in part of the neighbours' states, so its weight in the filled states can be too high.", "The remaining notes are on the crystal's structure and ground state.", "The gap in r²SCAN+U may be too narrow, but a U on Mo or W can also open a gap in a crystal that is really a metal.", "r²SCAN+U can choose the wrong magnetic order, or give one to a crystal that really has none.", "With a U, an order of the d orbitals can distort a crystal far more than it really does."], "caution": "The crystal's structure or ground state is in some doubt; see the notes after the results.", "values": {"filled_shells": {"Ti 3d": {"electrons_per_atom": 2.0, "centre_eV": -4.54, "lower_mark_eV": -5.9, "upper_mark_eV": -1.8}, "Mo 4d": {"electrons_per_atom": 3.8, "centre_eV": -4.13, "lower_mark_eV": -6.5, "upper_mark_eV": -0.3}, "O 2p": {"electrons_per_atom": 5.1, "centre_eV": -3.94, "lower_mark_eV": -6.1, "upper_mark_eV": -2.1}}, "shares_within_0.3_eV_of_the_valence_band_top_percent": {"Mo 4d": 52, "O 2p": 40, "Ti 3d": 3, "Sr 4d": 3, "the rest": 3}, "shares_within_0.3_eV_of_the_conduction_band_bottom_percent": {"Mo 4d": 69, "O 2p": 25, "Sr 4d": 3, "Ti 3d": 1, "the rest": 3}, "shares_of_the_highest_filled_state_percent": {"Mo 4d": 52, "O 2p": 42, "Sr 4d": 2, "Ti 3d": 1, "the rest": 4}, "shares_of_the_lowest_empty_state_percent": {"Mo 4d": 72, "O 2p": 23, "Sr 4d": 3, "the rest": 2}}, "structure": {"cell": {"a": 5.598, "b": 8.019, "c": 5.617, "beta": 90.25}, "sites": [["Sr", "2i", 0, 0.2422, 0], ["Sr", "2l", 0.5, 0.2427, 0.5], ["Ti", "1c", 0, 0, 0.5], ["Mo", "1d", 0.5, 0, 0], ["Mo", "1e", 0.5, 0.5, 0], ["Mo", "1f", 0, 0.5, 0.5], ["O", "2j", 0.5, 0.2492, 0], ["O", "2k", 0, 0.2423, 0.5], ["O", "2m", 0.2191, 0, 0.2196], ["O", "2m", 0.2738, 0, 0.7116], ["O", "2n", 0.2112, 0.5, 0.7894], ["O", "2n", 0.2857, 0.5, 0.2948]], "relaxed_in": "r²SCAN+U (U = 1.4 eV on Ti and 2.7 eV on Mo)", "starting_structure": "a guess, made by putting other elements into another crystal's structure, and relaxing or resizing it with learned potentials"}, "ground_state": {"method": "r²SCAN+U", "program": "our DFT code", "energy_above_hull_meV_per_atom": 1, "magnetic_order": "antiferromagnetic"}, "notes_on_the_results": {"notes": ["The remaining notes are on the crystal's structure and ground state.", "The crystal's structure is within 0.1 Å of space group P4/m.", "The crystal's relaxation began in space group P4/mmm with 20 atoms in the primitive cell, and didn't keep that symmetry.", "The electrons with a U may settle in several states, and this is the lowest that a search found in this cell."]}, "run_times": {"this_property": ["Our DFT code, r²SCAN+U single point with density of states, 2 runs (40 atoms, 48 k-points, 7×7×7 k-mesh for the density of states, spin-polarised): 4.5 to 7.2 min each on 16 vCPUs (Intel Xeon).", "Of these, the runs added for the analysis of the shells (methods run: r²SCAN+U) used 72 vCPU-minutes.", "Of these, the runs added for the analysis of the band edges (methods run: r²SCAN+U) used 1.9 vCPU-hours.", "A calculation may also rest on runs that weren't added for it."]}}